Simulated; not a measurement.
{"formula": "FeCmO3", "space_group": "Pnma", "property": "magnetic ground state among collinear orders", "method": {"name": "r²SCAN+U (U = 2.5 eV on Fe)", "program": "dft", "known_error": "On oxides and halides with a U in our tests, it told rightly whether a magnet has a net moment or is an antiferromagnet in 158 of 184, missed measured ordered moments by 0.3 μB on average, and gave an order to 10 of 11 that really have none."}, "notes": ["The moments are spins alone, and a site's is that within a sphere whose radius is about 0.4 of its atom's shortest bond.", "The values with spin–orbit coupling rest on a further run, with no atom moved and the spins started along c. All the others leave it out.", "Nearly all the compounds of Cm from which the hull is built are copies of like elements' compounds, so a missing competing phase is likelier than usual.", "The fillings of the 5f orbitals in these states weren't compared, so some of the difference between them may not be a coupling of the spins.", "In our tests on oxides, the gap in r²SCAN with a U missed measured ones by 0.5 eV on average, and was about as often too wide as too narrow.", "With spin–orbit coupling a gap in r²SCAN+U is usually too narrow, so it needn't be nearer the real one than the gap without."], "caution": "Some of these results are doubtful; see the notes after them.", "structure": {"cell": {"a": 5.629, "b": 7.763, "c": 5.42}, "sites": [["Fe", "4a", 0, 0, 0], ["Cm", "4c", 0.0571, 0.25, 0.4854], ["O", "4c", 0.4718, 0.25, 0.595], ["O", "8d", 0.2032, 0.55, 0.7023]], "relaxed_in": "r²SCAN+U (U = 2.5 eV on Fe)", "starting_structure": "a guess, made by putting other elements into another crystal's structure, with its cell estimated from like compounds, by learned potentials and a fit to DFT's volumes"}, "values": {"magnetic_order": "antiferromagnetic", "kind_of_order_is_decided_in_this_method": true, "net_moment_μB_per_formula_unit": 0.0, "site_moments_μB": {"Fe": [3.93, -3.93], "Cm": [6.37, -6.37]}, "with_spin_orbit": {"sizes_of_spin_moments_μB": {"Fe": 3.93, "Cm": 6.19}}, "without_it_on_the_same_k_points": {"sizes_of_spin_moments_μB": {"Fe": 3.93, "Cm": 6.37}}, "list_of_orders": [{"order": "the ground state's order (spins opposed in half of the Cm–Fe pairs at 3.17 Å, all of the Cm–Cm pairs at 3.82 Å, all of the Fe–Fe pairs at 3.90 Å, all at 3.92 Å, all of the Cm–Cm pairs at 3.95 Å and none at 5.23 Å)", "energy_meV_per_magnetic_atom": -134}, {"order": "spins opposed in half of the Cm–Fe pairs at 3.17 Å, all of the Cm–Cm pairs at 3.82 Å, all of the Fe–Fe pairs at 3.90 Å, all at 3.92 Å, none of the Cm–Cm pairs at 3.95 Å and all at 5.23 Å", "energy_meV_per_magnetic_atom": -132}, {"order": "spins opposed in half of the Cm–Fe pairs at 3.17 Å, half of the Cm–Cm pairs at 3.82 Å, all of the Fe–Fe pairs at 3.90 Å, all at 3.92 Å, half of the Cm–Cm pairs at 3.95 Å and half at 5.23 Å", "energy_meV_per_magnetic_atom": -131}, {"order": "Cm opposed to Fe (spins opposed in all of the Cm–Fe pairs at 3.17 Å, none of the Cm–Cm pairs at 3.82 Å, none of the Fe–Fe pairs at 3.90 Å, none at 3.92 Å, none of the Cm–Cm pairs at 3.95 Å and none at 5.23 Å)", "energy_meV_per_magnetic_atom": -47}, {"order": "parallel spins", "energy_meV_per_magnetic_atom": 0}]}, "ground_state": {"method": "r²SCAN+U", "program": "dft", "energy_above_hull_meV_per_atom": 0}, "notes_on_the_results": {"notes": ["By their coarse meshes of k-points, the list's energies can be several meV off.", "Spins are opposed in half of the Cm–Fe pairs at 3.16 Å and in half at 3.29 Å. The spins form (011) layers 1.2 Å apart, two up and two down. The pairs that O bridges at over 140° are Fe–O–Fe at 3.88 Å (149°) and 3.91 Å (149°), all opposed; and Cm–O–Cm at 5.21 Å (158°), all parallel.", "This is the lowest state found from 37 collinear starts. The list's distances and energies, per Fe or Cm atom, are from rougher runs with fewer k-points, on the structure relaxed from parallel spins. With the two compared states relaxed and with the full k-points, this state lies 137 meV per Fe or Cm atom below parallel spins. The list leaves out further states, from −131 up."]}}